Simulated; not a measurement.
{"formula": "PrAlO3", "space_group": "Pm-3m", "property": "effective masses", "method": {"name": "r²SCAN without spin–orbit coupling or phonons, as the bare bands' conductivity masses, averaged over each edge's carriers at 300 K", "program": "Our DFT code and BoltzTraP2 26.3.1", "known_error": "We have no test with 4f electrons in the core, and in our tests against HSE06 with spin–orbit coupling, r²SCAN's mean masses were 8% off for the electrons of 12 semiconductors and 13% off for the holes of nine, which were mostly too light."}, "notes": ["The distance to the next band is the least at one k-point, among the states within 0.1 eV of the edge.", "Real 4f levels, which are left out, can lie within the gap, and then take the place of a band edge.", "The remaining notes are on the crystal's structure and ground state.", "A real form can lie above another if it is made at high pressure or temperature. DFT can also misrank two forms, as r²SCAN puts rutile above anatase, and hcp Co above bcc.", "Pr is calculated as trivalent, with its 4f electrons held in the core, so their moment and levels are left out. Its PAW file is pslibrary's, regenerated with an added f projector that was set by agreement with VASP.", "Pr's filled 4f level can really lie above the anions' bands, and narrow the gap greatly.", "The gap in r²SCAN is usually too narrow, unless a real 4f level lies inside it."], "structure": {"cell": {"a": 3.765}, "sites": [["Pr", "1a", 0, 0, 0], ["Al", "1b", 0.5, 0.5, 0.5], ["O", "3c", 0, 0.5, 0.5]], "relaxed_in": "r²SCAN", "starting_structure": "a calculated one from the Materials Project"}, "values": {"electron_mass_mₑ": 0.42, "electron_density_of_states_mass_mₑ": 0.66, "effective_density_of_conduction_states_at_300_K_per_cm3": 1.3e+19, "conduction_bottom_at": "Γ", "distance_to_the_next_conduction_band_eV": 0.0, "hole_mass_mₑ": 1.5, "hole_density_of_states_mass_mₑ": 3.0, "effective_density_of_valence_states_at_300_K_per_cm3": 1.3e+20, "valence_top_at": "R", "distance_to_the_next_valence_band_eV": 0.0}, "ground_state": {"method": "r²SCAN", "program": "our DFT code", "energy_above_hull_meV_per_atom": 12, "magnetic_order_without_4f_moments": "none"}, "notes_on_the_results": {"notes": ["Two bands meet at the conduction bottom.", "Three bands meet at the valence top.", "The remaining notes are on the crystal's structure and ground state.", "The crystal lies 12 meV per atom above another structure of this formula, one from the Materials Project in space group R-3c."]}, "run_times": {"this_property": ["Our DFT code, r²SCAN single point with band energies, 6 runs (5 atoms, 256 k-points): from 5 s (bands at 56 k-points) to 8 s (bands at 320 k-points) on 4 vCPUs (AMD EPYC), summing to 40 s.", "BoltzTraP2, band interpolation and Boltzmann transport (5 atoms, 5 bands, 270 irreducible k-points): 55 s on 4 vCPUs (AMD EPYC).", "Together these used 6.3 vCPU-minutes."]}}